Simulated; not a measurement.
{"formula": "Au5Bi2Sb2", "space_group": "C2/m", "property": "optical response and colour of a metal", "method": {"name": "r²SCAN+rVV10", "program": "dft", "known_error": "In our tests on 21 metals, its reflectance near 633 nm missed the measured one by 4 percentage points in the median, but by 19 to 28 in copper, TiN and AuAl₂, and in an earlier test by 38 in VN."}, "notes": ["The spectrum is that of independent particles, without local fields or spin–orbit coupling. The free electrons' damping isn't calculated, but taken as 0.1 eV. The transitions between bands are smeared by 0.1 eV, and their lifetimes, which would smooth peaks and dips, are left out.", "A reflectance is a flat surface's at normal incidence, and the colour is that of its mirror reflection in daylight. They and ε are means over polarisations. The film is free-standing and has that mean ε, and the sunlight is AM1.5G. The sphere is far smaller than the wavelength, and a value for a range is a mean over photon energy.", "r²SCAN+rVV10 puts the filled d bands of Au too high, so any transitions from them begin too low, in a true metal by some tenths of an eV.", "The lowest plasmon is taken as the first energy at which ε₁ rises through zero with an ε₂ under 2, or under 5 if that zero is sharp. The strongest peak of energy loss can lie far higher. Over 8 eV ε₁ often grazes zero, so the plasmon can be many eV wide, and another zero could have counted. Its energy hasn't been tested against measurement."], "caution": "The crystal's structure or ground state is in some doubt; see the notes after the results.", "values": {"unscreened_plasma_energy_of_free_electrons_eV": 5.0, "least_unscreened_plasma_energy_over_polarisations_eV": 4.28, "polarisation_of_plasmon_and_onset": "in the direction in which the crystal conducts best", "lowest_plasmon_eV": 10.82, "interband_onset_eV": null, "reflectance_percent": {"450 nm": 66, "550 nm": 71, "633 nm": 73, "650 nm": 73}, "permittivity_at_633_nm": {"ε1": -17, "ε2": 24}, "interband_ε2": {"0.5 eV": 101, "0.75 eV": 64, "1 eV": 54, "1.25 eV": 54, "1.5 eV": 37, "2 eV": 22, "3 eV": 11, "5 eV": 5.5}, "plasmonic_quality_−ε1/ε2_at_633_nm": 0.73, "colour_CIELAB": {"L*": 87, "a*": 0, "b*": 4, "C*": 4}, "sunlight_absorbed_by_an_opaque_piece_percent": 27, "daylight_through_a_10_nm_film_percent": 20, "width_of_hyperbolic_range_eV": 0.0, "absorption_of_a_small_sphere_in_water_um2_per_um3": {"400 to 700 nm": 14, "700 to 1350 nm": 2.8}, "mean_interband_ε2_from_800_to_2500_nm": 58}, "structure": {"cell": {"a": 13.434, "b": 4.267, "c": 8.025, "beta": 108.07}, "sites": [["Au", "2a", 0, 0, 0], ["Au", "4i", 0.1725, 0, 0.7303], ["Au", "4i", 0.3215, 0, 0.5287], ["Bi", "4i", 0.3549, 0, 1.0251], ["Sb", "4i", 0.0556, 0, 0.3571]], "relaxed_in": "r²SCAN+rVV10", "starting_structure": "a calculated one from the Alexandria database"}, "ground_state": {"method": "r²SCAN+rVV10", "program": "dft", "energy_above_hull_meV_per_atom": 89, "magnetic_order": "none"}, "notes_on_the_results": {"notes": ["The free electrons' plasma energy is 5.00 eV (5.6 along b, 5.0 along c and 4.3 perpendicular to the bc plane). The plasmon is given for light polarised in the direction in which the crystal conducts best. With the transitions between bands, the lowest plasmon lies at 10.82 eV, where that polarisation's ε₁ rises through zero and ε₂, with the free electrons' part, is 1.6.", "For light polarised in the direction in which the crystal conducts best, the ε₂ of the transitions between bands is already over 1 at 0.3 eV, the lowest energy that is looked at, so no onset is given. A clear window, in which it stays under 1 just above the plasmon, is looked for only where the plasmon lies under 5 eV.", "At 633 nm, depending on the polarisation, the reflectance runs from 71 to 74%, a contrast of 4 points by the unrounded values.", "The absorption of a small sphere of it in water has no strong, clear peak between 0.5 and 5 eV, but rises to 101 μm² per μm³ by 5 eV. The sphere's plasmon needs ε₁ near −3.5 and a small ε₂.", "The remaining notes are on the crystal's structure and ground state.", "The crystal's relaxation moved far from the starting structure."]}, "run_times": {"this_property": ["r²SCAN+rVV10 single point with independent-particle optics (9 atoms, 288 k-points, 140 bands, k·p interpolation between the k-points): 57 s on 16 vCPUs (AMD EPYC)."]}}